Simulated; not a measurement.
{"formula": "C15H16N2O6", "space_group": "P2_1", "property": "refractive index and optical absorption", "method": {"name": "r²SCAN+rVV10 by independent particles, moved to HSE06's gap, without excitons, local fields, phonons or spin–orbit coupling", "program": "dft", "known_error": "In our tests on three crystals of molecules or rare-gas atoms the refractive index was 6 to 9% too high, partly because their relaxed cells are denser than the measured ones."}, "notes": ["Local fields, which are strong in a molecule or a molecular ion, would lower the index most along its bonds, and can halve the birefringence, though they hardly changed a carbonate's.", "The onsets rest on HSE06's gap, which is too narrow in such crystals, and leave out excitons, which lower a real edge and so take back much of that error, or reverse it. In our two tests, that gap lay 0.3 and 0.4 eV above the measured edge of absorption.", "Coordinates of k are in the reciprocal axes of the conventional cell.", "The remaining notes are on the crystal's structure and ground state.", "In a crystal of molecules, the gap in r²SCAN+rVV10 was typically 35 to 45% narrower than by G₀W₀ in our tests."], "caution": "Some of these results are doubtful; see the notes after them.", "values": {"refractive_index_at_long_wavelengths": 1.66, "electronic_permittivity": 2.77, "refractive_index_at_589_nm": 1.69, "refractive_index_at_589_nm_by_polarisation": {"at 35° from a": 1.6, "along b": 1.71, "at 38° from c": 1.75}, "birefringence_at_long_wavelengths": 0.143, "birefringence_at_589_nm": 0.157, "abbe_number": 38, "onset_of_direct_absorption_at_1_per_μm_eV": 4.72, "onset_above_band_gap_eV": 0.07, "onset_of_direct_absorption_at_10_per_μm_eV": 5.86, "direct_absorption_at_589_nm_per_μm": 0, "efficiency_of_an_ideal_solar_cell_0.5_μm_thick_by_direct_absorption_percent": 0.0}, "structure": {"cell": {"a": 7.497, "b": 8.691, "c": 10.814, "beta": 92.65}, "sites": [["C", "2a", 0.0139, 0, 0.3719], ["C", "2a", -0.0099, 0.3436, 0.6009], ["C", "2a", 0.0168, 0.4318, 0.0873], ["C", "2a", 0.0622, 0.5531, 0.7395], ["C", "2a", 0.0698, 0.2417, 0.6855], ["C", "2a", 0.1425, 0.4511, 0.8251], ["C", "2a", 0.1465, 0.2947, 0.7974], ["C", "2a", 0.1885, 0.3361, 0.1083], ["C", "2a", 0.2149, 0.5174, 0.9461], ["C", "2a", 0.2824, 0.3448, 0.235], ["C", "2a", 0.3507, 0.7877, 0.1846], ["C", "2a", 0.4344, 0.9844, 0.6862], ["C", "2a", 0.4736, 0.449, 0.0841], ["C", "2a", 0.5233, 0.722, 0.4335], ["C", "2a", 0.4808, 0.3792, 0.2147], ["H", "2a", 0.0393, 0.9691, 0.8265], ["H", "2a", 0.0682, 0.8029, 0.4865], ["H", "2a", 0.0584, 0.6752, 0.76], ["H", "2a", 0.0772, 0.0801, 0.4369], ["H", "2a", 0.0835, 0.8668, 0.9675], ["H", "2a", 0.0736, 0.1201, 0.6635], ["H", "2a", 0.1656, 0.2151, 0.084], ["H", "2a", 0.2234, 0.7964, 0.1329], ["H", "2a", 0.2104, 0.2144, 0.8622], ["H", "2a", 0.2977, 0.6178, 0.9299], ["H", "2a", 0.3374, 0.7537, 0.711], ["H", "2a", 0.3683, 0.8871, 0.2456], ["H", "2a", 0.397, 0.7429, 0.4766], ["H", "2a", 0.3832, 0.164, 0.5023], ["H", "2a", 0.4614, 0.7779, 0.1232], ["H", "2a", 0.5823, 0.8309, 0.4063], ["O", "2a", 0.0723, 0.565, 0.0222], ["O", "2a", 0.217, 0.3239, 0.3329], ["O", "2a", 0.3348, 0.6484, 0.2558], ["O", "2a", 0.3064, 0.9356, 0.6219], ["O", "2a", 0.4245, 0.7395, 0.7807], ["O", "2a", 0.4104, 0.0263, 0.9608], ["N", "2a", 0.3136, 0.4097, 0.0264], ["N", "2a", 0.4907, 0.6219, 0.328]], "relaxed_in": "r²SCAN+rVV10", "starting_structure": "a measured one from the Crystallography Open Database"}, "ground_state": {"method": "r²SCAN+rVV10", "program": "dft", "energy_above_hull_meV_per_atom": 296, "magnetic_order": "none"}, "notes_on_the_results": {"notes": ["Every transition is moved up by 1.26 eV, which makes the least direct gap 4.67 eV, as in HSE06. That is also its band gap, to within 0.02 eV.", "The transition across r²SCAN+rVV10's least direct gap, at the zone-boundary point k = (0, 0, 0.5), is forbidden or nearly so: its Kane energy 2|p|²/m is under 0.01 eV. The first transition at that point whose mean Kane energy is 1 eV or more lies 1.64 eV higher.", "Some polarisation reaches 1 per μm at 4.71 eV, but from 4.86 to 5.06 eV none does, and only at 5.15 eV do they all. The first polarisation lies at 24° from a and the last at 20° from c, 88° apart. In between, the strongest absorption falls back to 0.00 per μm, at 4.95 eV.", "Up to 12 eV, the mean ε₂, smoothed by 0.1 eV, has peaks of 5.2 at 6.5 eV, 1.2 at 9.1 eV and 1.2 at 9.7 eV.", "A weaker band lies below the main absorption, and the onset at 1 per μm may be either's.", "The remaining notes are on the crystal's structure and ground state.", "The crystal's relaxation moved far from the starting structure.", "Its volume ends 6% smaller and its cell's b ends 6% shorter than in the measured structure from which it began. The calculation leaves out thermal and zero-point expansion."]}, "run_times": {"this_property": ["HSE06 single point with band energies (78 atoms, 8 k-points, bands at 4 k-points): 70 s on 16 vCPUs (Intel Xeon).", "r²SCAN+rVV10 single point with independent-particle optics (78 atoms, 24 k-points, 12-point k-mesh for the optics, 300 bands, k·p interpolation between the k-points): 63 s on 16 vCPUs (Intel Xeon).", "r²SCAN+rVV10 single point with independent-particle optics (78 atoms, 24 k-points, 1 k-point for the optics, 106 empty bands): 68 s on 16 vCPUs (Intel Xeon).", "Together these used 54 vCPU-minutes."]}}